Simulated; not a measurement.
{"formula": "RbPtNpS3", "space_group": "Cmcm", "property": "relaxed structure and formation energy", "method": {"name": "r²SCAN+rVV10", "program": "dft", "known_error": "On compounds of Pa to Cm in our tests, with or without rVV10, it missed over 50 measured formation enthalpies by 0.07 to 0.08 eV per atom and 147 volumes by 2.2% on average."}, "notes": ["A learned potential took the relaxation's first steps, and DFT finished it. No distortion of lower symmetry was looked for, except any that an order of spins or orbitals brings, so the crystal may be unstable against one.", "The values with spin–orbit coupling rest on a further run, with no atom moved and the spins started along c. All the others leave it out. With Pa to Cm we haven't tested the coupling's effect on the formation energy against measurement, and it can differ much between functionals and between programs.", "The hull is built from a list of measured and predicted phases of these elements, in the same method. Most of those were relaxed by a learned potential and then loosely by DFT, which in a few left the potential's cell as it was.", "In our tests the cohesive energies of 22 transition metals missed by 0.4 eV per atom on average, and a compound carries its elements' errors in proportion.", "In our tests the cohesive energies of Th to Cm missed by up to 1 eV per atom.", "The states at the Fermi level are averaged over about 0.1 eV.", "A label such as S1 counts that element's sites, in the structure's order.", "The formation energy is relative to bcc Rb, fcc Pt, α-Np and orthorhombic S₈.", "Our list of phases has no other structure of this formula, so none was compared.", "A partly filled 5f shell has several states in r²SCAN, and a calculation can end in one that is up to 0.1 eV per atom above the lowest, with another gap and another ranking of the magnetic orders.", "The moments on neptunium are the spins alone, without the orbital moment, which opposes the spin and is usually as large or larger. The real moments on neptunium, and their order, may be quite different, or they may vanish.", "Neptunium has no stable isotope, so this crystal is radioactive.", "r²SCAN+rVV10 can give a metal moments that are too large, or that the real one lacks, and can choose the wrong order."], "caution": "Some of these results are doubtful; see the notes after them.", "structure": {"cell": {"a": 3.817, "b": 14.779, "c": 10.291}, "sites": [["Rb", "4c", 0, 0.2565, 0.25], ["Pt", "4c", 0, 0.5334, 0.25], ["Np", "4a", 0, 0, 0], ["S", "4c", 0, 0.9396, 0.25], ["S", "8f", 0, 0.3739, 0.5535]], "relaxed_in": "r²SCAN+rVV10", "before_relaxation": {"source": "a calculated one from the Alexandria database", "space_group": "Cmcm", "cell": {"a": 3.959, "b": 14.85, "c": 10.209}, "sites": [["Rb", "4c", 0, 0.2557, 0.25], ["Pt", "4c", 0, 0.5364, 0.25], ["Np", "4a", 0, 0, 0], ["S", "4c", 0, 0.9437, 0.25], ["S", "8f", 0, 0.3809, 0.5471]]}}, "values": {"formation_energy_eV_per_atom": -1.367, "energy_above_hull_meV_per_atom": 92, "cohesive_energy_eV_per_atom": 4.88, "band_gap_eV": 0.0, "states_at_fermi_level_per_eV_per_atom": 0.28, "unenhanced_sommerfeld_coefficient_mJ_per_K2_per_mol_of_atoms": 0.65, "density_g_per_cm3": 7.02, "volume_Å3_per_atom": 24.19, "magnetic_order": "antiferromagnetic", "kind_of_order_is_decided_in_this_method": false, "net_moment_μB_per_formula_unit": 0.0, "formation_energy_with_spin_orbit_eV_per_atom": -1.352, "band_gap_with_spin_orbit_eV": 0.0, "states_at_fermi_level_with_spin_orbit_per_eV_per_atom": 0.39, "dimensions_of_bonding": 3, "is_polar": false, "nearest_neighbours_Å": {"Pt–S": 2.36, "Np–S": 2.72, "Rb–S": 3.31}, "neighbours": {"Rb": "8 S (2 at 3.31, 4 at 3.38 and 2 at 3.57 Å)", "Pt": "4 S (2 at 2.36 and 2 at 2.44 Å) and 4 Np at 3.24 Å [PtS₄ tetrahedron]", "Np": "6 S at 2.72 Å and 4 Pt at 3.24 Å [NpS₆ octahedron]", "S1": "2 Pt at 2.36 Å (108° apart), 2 Np at 2.72 Å and 2 Rb at 3.31 Å", "S2": "1 Pt at 2.44 Å, 2 Np at 2.72 Å and 3 Rb (2 at 3.38 and 1 at 3.57 Å)"}, "shortest_distances_of_other_pairs_Å": {"Rb–Pt": 3.81, "Rb–Rb": 3.82, "Pt–Pt": 3.82, "Np–Np": 3.82}, "lowest_mixture_of_other_formulas": [{"formula": "Rb2Pt3NpS6", "space_group": "Fmmm", "share_of_atoms": 0.571, "formation_energy_eV_per_atom": -1.147, "structure_is_by_analogy": true}, {"formula": "RbNpS2", "space_group": "R-3m", "share_of_atoms": 0.286, "formation_energy_eV_per_atom": -1.922, "structure_is_from": "Alexandria"}, {"formula": "Np2S3", "space_group": "Pnma", "share_of_atoms": 0.119, "formation_energy_eV_per_atom": -2.137, "structure_is_from": "the Materials Project"}, {"formula": "Pt", "share_of_atoms": 0.024}], "energy_above_that_mixture_meV_per_atom": 92}, "notes_on_the_results": {"notes": ["Through its 4 S, Pt shares edges with 4 Np, and corners with 2 Pt (Pt–S–Pt 108°). Through its 6 S, Np shares edges with 4 Pt and 2 Np, and corners with 2 Np (Np–S–Np 142°). That count leaves out Rb.", "The magnetic order is undecided, since the lowest states are too close to rank with confidence.", "It has no gap, as the valence and conduction bands overlap, by at least 0.62 eV. r²SCAN puts the filled 5f levels of neptunium too high and the empty ones too low, which can close a gap.", "With spin–orbit coupling it has no gap, as the valence and conduction bands overlap by at least 0.52 eV. Without it there is none, as they overlap by at least 0.62 eV. The two overlaps come from different k-points, so a change in them needn't all be the coupling's."]}, "run_times": {"relaxation_and_ground_state": ["The learned potential PET-OMat, first guess at the structure, which DFT may not use (12 atoms): 8 s on 4 vCPUs (Intel Xeon).", "r²SCAN+rVV10 single point, 2 runs (12 atoms): 48 s (120 k-points, light settings) and 55 s (48 k-points, spin-polarised) on 4 vCPUs.", "r²SCAN+rVV10 single point, 18 runs (spin-polarised): from 18 s (12 atoms, 108 k-points, light settings) to 7.5 min (48 atoms, 40 k-points, light settings) on 16 vCPUs, summing to 27 min.", "r²SCAN+rVV10 relaxation, 3 runs (spin-polarised): from 4.0 min (24 atoms, 80 k-points, 5 steps) to 6.4 min (12 atoms, 144 k-points, 16 steps) on 16 vCPUs, summing to 15 min.", "r²SCAN+rVV10 single point with band energies, 3 runs (24 atoms, 160 k-points, spin-polarised): from 4.9 min (bands at 29 k-points) to 5.6 min (bands at 27 k-points) on 16 vCPUs (Intel Xeon), summing to 16 min.", "r²SCAN+rVV10 single point with density of states (24 atoms, 32 k-points, 256-point k-mesh for the density of states, spin-polarised): 3.0 min on 16 vCPUs (Intel Xeon).", "r²SCAN+rVV10+SOC single point with density of states (24 atoms, 32 k-points, 256-point k-mesh for the density of states): 36 min on 16 vCPUs (Intel Xeon).", "r²SCAN+rVV10+SOC single point with band energies (24 atoms, 32 k-points, bands at 14 k-points): 8.0 min on 16 vCPUs (AMD EPYC).", "Together these used 28 vCPU-hours."]}}